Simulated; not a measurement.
{"formula": "K2CdNpSe4", "space_group": "P2/m", "property": "band gap", "method": {"name": "HSE06, without phonons or spin–orbit coupling", "program": "dft", "known_error": "We have no test on such magnets, and in our tests on four magnetic dioxides of actinides HSE06 missed the measured gap by 0.3 eV on average."}, "notes": ["Whether the gap is direct is judged in the zone of the magnetic cell, which is twice as large as the crystal's primitive cell and folds its bands.", "HSE06 with spin–orbit coupling isn't set up here for magnets.", "Spin–orbit coupling, which is left out, splits a partly filled f shell, and may change this gap markedly.", "The remaining notes are on the crystal's structure and ground state.", "A partly filled 5f shell has several states in r²SCAN, and a calculation can end in one that is up to 0.1 eV per atom above the lowest, with another gap and another ranking of the magnetic orders.", "The ground state's moments on neptunium are the spins alone, without the orbital moments that spin–orbit coupling brings. The real moments on neptunium, and their order, may be quite different, or they may vanish.", "r²SCAN puts the filled 5f levels of neptunium too high and the empty ones too low, so the real gap may be much wider than r²SCAN's.", "r²SCAN+rVV10 can choose the wrong magnetic order, or give one to a crystal that really has none."], "caution": "The crystal's structure or ground state is in some doubt; see the notes after the results.", "values": {"band_gap_eV": 1.71, "gap_type": "indirect", "least_direct_gap_eV": 2.03, "band_gap_with_spin_orbit_eV": null}, "structure": {"cell": {"a": 7.138, "b": 4.193, "c": 7.969, "beta": 108.51}, "sites": [["K", "1a", 0, 0, 0], ["K", "1e", 0.5, 0.5, 0], ["Cd", "1f", 0, 0.5, 0.5], ["Np", "1g", 0.5, 0, 0.5], ["Se", "2m", 0.237, 0, 0.7001], ["Se", "2n", 0.2722, 0.5, 0.2879]], "relaxed_in": "r²SCAN+rVV10", "starting_structure": "a calculated one from the Alexandria database"}, "ground_state": {"method": "r²SCAN+rVV10", "program": "dft", "energy_above_hull_meV_per_atom": 23, "band_gap_eV": 0.89, "magnetic_order": "antiferromagnetic", "kind_of_order_is_decided_in_this_method": false}, "notes_on_the_results": {"notes": ["The remaining notes are on the crystal's structure and ground state.", "The magnetic order is undecided, since the lowest states are too close to rank with confidence.", "The gap depends on the order: in r²SCAN+rVV10 and on the same k-points, another state, with a net moment of 3.0 μB per formula unit, has a gap that is 0.16 eV narrower."]}, "run_times": {"this_property": ["HSE06 single point with band energies, 2 runs (16 atoms, 18 k-points, bands at 9 k-points, spin-polarised): 19 to 29 min each on 16 vCPUs (Intel Xeon).", "PBEsol+U single point, 2 runs (16 atoms, 6 k-points, spin-polarised): 25 to 33 s each on 4 vCPUs (Intel Xeon).", "PBEsol+U search for the lowest filling of the orbitals (16 atoms, 6 k-points, spin-polarised, light settings): 4.6 min on 4 vCPUs (Intel Xeon).", "Together these used 13 vCPU-hours."]}}